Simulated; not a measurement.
{"formula": "BaAuSn2Ge", "space_group": "I4mm", "property": "electric field gradients and quadrupole couplings", "method": {"name": "r²SCAN", "program": "dft", "known_error": "These runs use's own PAW data, which differ from the ground state's."}, "notes": ["The gradients are for atoms at rest. Vzz is the tensor's principal value of largest size. A coupling is the size of eQVzz/h, for the isotope's tabulated quadrupole moment Q (Stone, IAEA, INDC(NDS)-0833, 2021).", "Spin–orbit coupling is left out, which can move the gradients at and beside Au and Sn. In our tests it moved some heavy elements' by next to nothing, and Bi's in Bi₂Se₃ by over half."], "caution": "Some of these results are doubtful; see the notes after them.", "values": {"sites": {"Ba": {"Vzz_1e21_V_per_m2": 3.05, "asymmetry": 0.0, "isotope": "137Ba", "quadrupole_coupling_size_MHz": 17.4, "highest_NQR_line_MHz": 8.69}, "Au": {"Vzz_1e21_V_per_m2": -5.7, "asymmetry": 0.0, "Vzz_axis": "along c (towards a neighbouring Ge)", "isotope": "197Au", "quadrupole_coupling_size_MHz": 75.4, "highest_NQR_line_MHz": 37.7}, "Sn": {"Vzz_1e21_V_per_m2": -14.1, "asymmetry": 0.84}, "Ge": {"Vzz_1e21_V_per_m2": -5.18, "asymmetry": 0.0, "isotope": "73Ge", "quadrupole_coupling_size_MHz": 24.6, "highest_NQR_line_MHz": 4.09}}}, "structure": {"cell": {"a": 4.928, "c": 10.888}, "sites": [["Ba", "2a", 0, 0, 0], ["Au", "2a", 0, 0, 0.3671], ["Sn", "4b", 0, 0.5, 0.2439], ["Ge", "2a", 0, 0, 0.6036]], "relaxed_in": "r²SCAN", "starting_structure": "a calculated one from the Open Quantum Materials Database"}, "ground_state": {"method": "r²SCAN", "program": "dft", "energy_above_hull_meV_per_atom": 22, "magnetic_order": "none"}, "notes_on_the_results": {"notes": ["By Löwdin's projections in the DFT code, Au's d orbitals hold 9.59 electrons, and dxy + dx²−y² − (dxz + dyz)/2 − dz² is −0.01, with z along the axis of Vzz. These counts move charge from anions to cations, so they compare only between sites with like neighbours, and to about 0.03 electron. A positive imbalance makes Vzz more positive, but uneven p orbitals, which aren't counted, often outweigh it.", "The gradient at Au is less sure than the known error says. Those of linear gold(I) were 11 to 38% too small, and those of square-planar gold(III) up to 1.9 mm/s off, most of all where the measured one is near zero.", "At Ba, Sn and Ge, a coarser mesh of k-points may change the gradient by up to a quarter, or by 0.04 × 10²¹ V/m² where it is small.", "Where the asymmetry is near 1, Vzz's sign and axis say little."]}, "run_times": {"this_property": ["r²SCAN single point with electric field gradients (5 atoms, 3,200 k-points): 45 s on 4 vCPUs (Intel Xeon).", "r²SCAN single point with electric field gradients on a coarser k-mesh as a check (5 atoms, 1,600 k-points): 41 s on 4 vCPUs (Intel Xeon).", "r²SCAN single point (5 atoms, 800 k-points): 26 s on 4 vCPUs (AMD EPYC).", "Together these used 7.5 vCPU-minutes."]}}